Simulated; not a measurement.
{"formula": "Cs2Zn3S4", "space_group": "Ibam", "property": "electric field gradients and quadrupole couplings", "method": {"name": "r²SCAN+rVV10", "program": "dft", "known_error": "In our tests on 74 crystals, 83 quadrupole couplings of various elements lay typically 10% from the measured ones, and within 25% four times in five, though small ones can be far off."}, "notes": ["The gradients are for atoms at rest. Vzz is the tensor's principal value of largest size. A coupling is the size of eQVzz/h, for the isotope's tabulated quadrupole moment Q (Stone, IAEA, INDC(NDS)-0833, 2021). A site's number counts its element's sites in the structure's order.", "The remaining notes are on the crystal's structure and ground state.", "The gap in r²SCAN+rVV10 is typically 20 to 30% too narrow, by our tests."], "caution": "Some of these results are doubtful; see the notes after them.", "structure": {"cell": {"a": 5.785, "b": 11.265, "c": 13.848}, "sites": [["Cs", "8j", 0.2337, 0.3796, 0], ["Zn", "4a", 0, 0, 0.25], ["Zn", "8g", 0, 0.2743, 0.25], ["S", "16k", 0.2213, 0.1329, 0.1561]], "relaxed_in": "r²SCAN+rVV10", "starting_structure": "a calculated one from the Materials Project"}, "values": {"sites": {"Cs": {"Vzz_1e21_V_per_m2": -3.76, "asymmetry": 0.84, "isotope": "133Cs", "quadrupole_coupling_size_MHz": 0.312, "highest_NQR_line_MHz": 0.062}, "Zn1": {"Vzz_1e21_V_per_m2": -1.31, "asymmetry": 0.93, "Vzz_axis": "along b", "isotope": "67Zn", "quadrupole_coupling_size_MHz": 3.85, "highest_NQR_line_MHz": 1.03}, "Zn2": {"Vzz_1e21_V_per_m2": -3.39, "asymmetry": 0.71, "Vzz_axis": "at 27° to its shortest bond (to S)", "isotope": "67Zn", "quadrupole_coupling_size_MHz": 10.0, "highest_NQR_line_MHz": 2.78}, "S": {"Vzz_1e21_V_per_m2": 3.83, "asymmetry": 0.69, "isotope": "33S", "quadrupole_coupling_size_MHz": 6.43, "highest_NQR_line_MHz": 3.46}}}, "ground_state": {"method": "r²SCAN+rVV10", "program": "dft", "energy_above_hull_meV_per_atom": 0, "magnetic_order": "none"}, "notes_on_the_results": {"notes": ["Where the asymmetry is near 1, Vzz's sign and axis say little."]}, "run_times": {"this_property": ["r²SCAN+rVV10 single point with electric field gradients (18 atoms, 128 k-points): 14 s on 16 vCPUs (AMD EPYC)."]}}